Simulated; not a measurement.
{"subject": "Diffusion of Ge in place of Si, with one Si vacancy, along the Σ5 (310)[001] symmetric tilt boundary of NiSi2 (fluorite)", "series": ["Vacancies, alone or with a guest, diffusing along the Σ5 (310)[001] symmetric tilt boundary of NiSi2 (fluorite), in which the moving element changes", "Diffusion of Ge in place of Si, with one Si vacancy, along grain boundaries of NiSi2 (fluorite), in which the boundary changes"], "method": "Plane-wave PAW r²SCAN, at a cutoff of 480 eV, with no spin–orbit coupling, zero-point energy, tunnelling or entropy. The periodic cell has 168 sites and one defect, 10.1 Å from its images. Its size is fixed, as are the atoms at its second boundary, 12.3 Å away. The perfect crystal's cell has 96 sites, and meshes that are about as dense. A learned potential proposed the defect's forms and the hops between them, some of several atoms at once, within about 4.5 Å of the boundary. An optimiser of ours then relaxed on r²SCAN's forces the forms that might be lowest, and the forms and saddles of the lowest routes, aiming at 0.03 eV/Å, on 4 k-points and with a Gaussian smearing of 0.25 eV. Those runs had no spin. It passed by those of the host's hops that the potential, corrected by the case's DFT results, put about 0.3 eV or more under their route's top. Hops in which atoms pass from site to site in a ring round the cell, or that take an antisite about half its width from the rest of the defect, were left out. Each relaxed hop was traced from end to end, in steps that move no atom by more than about 1 Å, so a short one may have no points but its ends and its top. No frequencies were calculated. Each energy is a single point on 28 k-points, with a search for lower electronic states, extrapolated from a smearing of 0.15 eV. There the program solves a few k-points and interpolates to the rest, and the search's trials take a coarser mesh. The other methods are such single points on r²SCAN's deciding structures, on 28 k-points, scaled to their own volume of NiSi2: PBEsol (360 eV, lengths × 1.0007) and RPBE (360 eV, lengths × 1.0174). Lengths, charges and moments are r²SCAN's. A route is a chain of hops that carries Ge on without end, at least partly along the named direction, and its migration barrier is its highest point over that defect's lowest form. A guest and its vacancy or extra atom travel together, within about half the cell's width, so routes on which they part are left out. Of the host's atoms only Si was sent from site to site, so forms and routes with antisites weren't sought, though any that turned up count. They could raise or lower the barrier. Each migration barrier counts from the lowest state in its own cell, so where the boundary binds the mover it can have a higher one than the crystal and still carry more.", "known_errors": "In random cases without a gap, a second search, twice as hard and on another potential, changed the easiest direction's value by 0.03 eV on average (2% of the mean value), and by over 0.1 eV in 4 of 32, and the other direction's by 0.02 eV on average (1% of the mean value), and by over 0.1 eV in 3 of 32. In tests, mostly of metals' grain boundaries, a new search in a cell of about twice the area changed the easiest direction's value by 0.15 eV on average (8% of the mean value), and by over 0.1 eV in 7 of 12, and the other direction's by 0.13 eV on average (6% of the mean value), and by over 0.1 eV in 3 of 11. One ordered boundary or interface at 0 K isn't a real one, which is more disordered and has many routes. ", "lab_check": "Too few measurements could be compared to pass or fail our migration barriers in conducting compounds. The mean error of r²SCAN was 1.56 eV for 3 loosely measured activation energies of guests in films of TiN (205% of their size, with all of ours too high). Such measurements disagree widely, and a film may have open gaps between its grains.", "clean_boundary": {"method": "r²SCAN", "crystal": "fluorite", "sigma": 5, "disorientation_deg": 36.87, "energy_J_m2": 0.841, "excess_volume_A": 0.36, "roomiest_hole_radius_A": 2.58, "roomiest_hole_radius_in_the_bulk_A": 2.33, "repeat_in_coincidence_cells": 1, "found_by": "A search of 4,698 trials on interatomic potentials, ranked by the learned PET-MAD, varied the grains' slide, the boundary's number of atoms and its repeat, at the crystal's composition. r²SCAN relaxed the lowest candidates, and this is the lowest of those that ended soundly, or the simplest that ties with it."}, "doubts": ["At the boundary a lone Si vacancy's lowest form has antisites in r²SCAN. Those weren't sought systematically beside the guest, so the pair may be only metastable, and its values don't compare with that vacancy's."], "in_the_perfect_crystal": [{"defect": "Ge in place of Si, with one Si vacancy", "searched": {"PET-MAD": {"starts": 97, "forms": 5, "paths": 5}, "r²SCAN": {"forms": 2, "paths": 2}}, "forms": [{"form": "A", "Ge": {"neighbours_A": {"Ni": [2.35, 2.35, 2.46, 2.46], "Si": [2.71, 2.72, 2.72, 2.72, 2.86]}, "next_atom_beyond_those_A": 3.63, "Voronoi_volume_A3": 16.2, "from_the_nearest_Si_site_A": 0.17, "Bader_charge_e": 0.2}, "emptiest_Si_site_before_it_was_emptied": {"neighbours_A": {"Ni": [2.33, 2.33, 2.33, 2.33], "Si": [2.69, 2.69, 2.69, 2.69, 2.69, 2.69]}, "next_atom_beyond_those_A": 3.81, "Voronoi_volume_A3": 14.0}, "nearest_atom_to_that_site_now_A": 2.42, "Ge_to_that_A": 2.53, "over_the_lowest_form_eV": {"r²SCAN": 0.0}}, {"form": "B", "Ge": {"neighbours_A": {"Ni": [2.34, 2.39, 2.39, 2.4], "Si": [2.71, 2.71, 2.72, 2.73, 2.73, 2.73]}, "next_atom_beyond_those_A": 3.8, "Voronoi_volume_A3": 14.6, "from_the_nearest_Si_site_A": 0.01, "Bader_charge_e": 0.19}, "emptiest_Si_site_before_it_was_emptied": {"neighbours_A": {"Ni": [2.33, 2.33, 2.33, 2.33], "Si": [2.69, 2.69, 2.69, 2.69, 2.69, 2.69]}, "next_atom_beyond_those_A": 3.81, "Voronoi_volume_A3": 14.0}, "nearest_atom_to_that_site_now_A": 2.42, "Ge_to_that_A": 3.8, "over_the_lowest_form_eV": {"r²SCAN": 0.21}}], "main_hops": [{"hop": 1, "between_forms": ["A", "A"], "atoms_that_move_A": [["Ge", 2.36]], "Ge_at_the_top": {"neighbours_A": {"Ni": [2.17, 2.17]}, "next_atom_beyond_those_A": 2.97, "Voronoi_volume_A3": 18.2, "Bader_charge_e": 0.44}, "top_over_its_two_ends_eV": {"r²SCAN": [1.04, 1.04]}, "top_over_the_lowest_form_eV": {"r²SCAN": 1.04}}, {"hop": 2, "between_forms": ["A", "B"], "atoms_that_move_A": [["Si", 2.51]], "Si_at_the_top": {"neighbours_A": {"Ni": [2.13, 2.13]}, "next_atom_beyond_those_A": 2.8, "Voronoi_volume_A3": 17.5, "Bader_charge_e": 0.67}, "top_over_its_two_ends_eV": {"r²SCAN": [1.44, 1.23]}, "top_over_the_lowest_form_eV": {"r²SCAN": 1.44}}], "lowest_route_in_any_direction": {"hops_in_a_repeat": 6, "repeat_A": 3.8, "highest_hop": 2, "migration_barrier_eV": {"r²SCAN": 1.44, "PBEsol": 1.3, "RPBE": 1.26}}}], "at_the_boundary": [{"defect": "Ge in place of Si, with one Si vacancy", "searched": {"PET-MAD": {"starts": 652, "forms": 393, "paths": 776}, "r²SCAN": {"forms": 84, "paths": 55, "further_tops_looked_at": 26}}, "forms": [{"form": "A", "Ge": {"height_A": 1.05, "neighbours_A": {"Ni": [2.34, 2.41, 2.5, 2.5], "Si": [2.63, 2.81]}, "next_atom_beyond_those_A": 3.1, "Voronoi_volume_A3": 19.2, "from_the_nearest_Si_site_A": 0.21, "Bader_charge_e": 0.19}, "emptiest_Si_site_before_it_was_emptied": {"height_A": 1.16, "neighbours_A": {"Ni": [2.29, 2.35, 2.35], "Si": [2.47, 2.52, 2.66, 2.71]}, "next_atom_beyond_those_A": 2.92, "Voronoi_volume_A3": 16.0}, "nearest_atom_to_that_site_now_A": 2.28, "Ge_to_that_A": 2.28, "over_the_lowest_form_eV": {"r²SCAN": 0.0}}, {"form": "B", "Ge": {"height_A": 0.7, "neighbours_A": {"Ni": [2.39, 2.39, 2.64], "Si": [2.41, 2.55, 2.86]}, "next_atom_beyond_those_A": 2.99, "Voronoi_volume_A3": 17.2, "from_the_nearest_Si_site_A": 0.19, "Bader_charge_e": 0.03}, "emptiest_Si_site_before_it_was_emptied": {"height_A": 1.82, "neighbours_A": {"Ni": [2.25, 2.34, 2.35], "Si": [2.48, 2.61, 2.64, 2.67, 2.74, 2.78]}, "next_atom_beyond_those_A": 3.3, "Voronoi_volume_A3": 14.9}, "nearest_atom_to_that_site_now_A": 2.32, "Ge_to_that_A": 4.06, "host_atoms_well_off_their_sites": 1, "over_the_lowest_form_eV": {"r²SCAN": 0.06}}, {"form": "C", "Ge": {"height_A": 1.78, "neighbours_A": {"Ni": [2.35, 2.36, 2.5], "Si": [2.51, 2.67, 2.77, 2.93, 2.94]}, "next_atom_beyond_those_A": 3.25, "Voronoi_volume_A3": 17.6, "from_the_nearest_Si_site_A": 0.12, "Bader_charge_e": 0.16}, "emptiest_Si_site_before_it_was_emptied": {"height_A": 1.82, "neighbours_A": {"Ni": [2.25, 2.34, 2.35], "Si": [2.48, 2.61, 2.64, 2.67, 2.74, 2.78]}, "next_atom_beyond_those_A": 3.3, "Voronoi_volume_A3": 14.9}, "nearest_atom_to_that_site_now_A": 2.4, "Ge_to_that_A": 2.5, "host_atoms_well_off_their_sites": 1, "over_the_lowest_form_eV": {"r²SCAN": 0.07}}, {"form": "D", "Ge": {"height_A": 0.85, "neighbours_A": {"Si": [2.4, 2.54], "Ni": [2.42, 2.44, 2.44, 2.45]}, "next_atom_beyond_those_A": 2.83, "Voronoi_volume_A3": 15.4, "from_the_nearest_Si_site_A": 0.11, "Bader_charge_e": 0.09}, "emptiest_Si_site_before_it_was_emptied": {"height_A": 1.82, "neighbours_A": {"Ni": [2.25, 2.34, 2.35], "Si": [2.48, 2.61, 2.64, 2.67, 2.74, 2.78]}, "next_atom_beyond_those_A": 3.3, "Voronoi_volume_A3": 14.9}, "nearest_atom_to_that_site_now_A": 2.4, "Ge_to_that_A": 3.89, "host_atoms_well_off_their_sites": 1, "over_the_lowest_form_eV": {"r²SCAN": 0.29}}, {"form": "E", "Ge": {"height_A": 0.1, "neighbours_A": {"Ni": [2.26], "Si": [2.43, 2.43, 2.46, 2.55]}, "next_atom_beyond_those_A": 3.13, "Voronoi_volume_A3": 17.1, "from_the_nearest_Si_site_A": 0.08, "Bader_charge_e": -0.16}, "emptiest_Si_site_before_it_was_emptied": {"height_A": 0.97, "neighbours_A": {"Ni": [2.32, 2.33, 2.34], "Si": [2.41, 2.52, 2.63, 2.64, 2.76, 2.89]}, "next_atom_beyond_those_A": 3.64, "Voronoi_volume_A3": 14.8}, "nearest_atom_to_that_site_now_A": 2.34, "Ge_to_that_A": 4.14, "over_the_lowest_form_eV": {"r²SCAN": 0.41}}, {"form": "F", "Ge": {"height_A": 0.85, "neighbours_A": {"Si": [2.42, 2.59, 2.81], "Ni": [2.47, 2.47, 2.48, 2.5]}, "next_atom_beyond_those_A": 3.12, "Voronoi_volume_A3": 17.5, "from_the_nearest_Si_site_A": 0.22, "Bader_charge_e": 0.04}, "emptiest_Si_site_before_it_was_emptied": {"height_A": 1.84, "neighbours_A": {"Ni": [2.33, 2.33, 2.34], "Si": [2.38, 2.61, 2.62, 2.69, 2.78]}, "next_atom_beyond_those_A": 3.02, "Voronoi_volume_A3": 15.1}, "nearest_atom_to_that_site_now_A": 2.35, "Ge_to_that_A": 2.87, "host_atoms_well_off_their_sites": 1, "over_the_lowest_form_eV": {"r²SCAN": 0.5}}, {"form": "G", "Ge": {"height_A": 0.01, "neighbours_A": {"Si": [2.49, 2.58, 2.78], "Ni": [2.53, 2.56]}, "next_atom_beyond_those_A": 3.13, "Voronoi_volume_A3": 19.4, "from_the_nearest_Si_site_A": 1.07, "Bader_charge_e": 0.15}, "emptiest_Si_site_before_it_was_emptied": {"height_A": 0.88, "neighbours_A": {"Ni": [2.35, 2.38, 2.38, 2.45], "Si": [2.37, 2.52, 2.75, 2.89, 3.02]}, "next_atom_beyond_those_A": 3.46, "Voronoi_volume_A3": 14.8}, "nearest_atom_to_that_site_now_A": 1.49, "Ge_to_that_A": 1.49, "over_the_lowest_form_eV": {"r²SCAN": 0.57}}, {"form": "H", "Ge": {"height_A": 1.12, "neighbours_A": {"Ni": [2.3, 2.41, 2.43], "Si": [2.56, 2.61, 2.72, 2.78, 2.94]}, "next_atom_beyond_those_A": 2.95, "Voronoi_volume_A3": 17.1, "from_the_nearest_Si_site_A": 0.11, "Bader_charge_e": 0.15}, "emptiest_Si_site_before_it_was_emptied": {"height_A": 2.63, "neighbours_A": {"Ni": [2.38, 2.39, 2.42, 2.43], "Si": [2.63, 2.71, 2.72, 2.76, 2.83]}, "next_atom_beyond_those_A": 3.25, "Voronoi_volume_A3": 15.8}, "nearest_atom_to_that_site_now_A": 2.5, "Ge_to_that_A": 3.61, "over_the_lowest_form_eV": {"r²SCAN": 0.58}}, {"form": "I", "Ge": {"height_A": 0.99, "neighbours_A": {"Ni": [2.38, 2.45, 2.48, 2.63], "Si": [2.64, 2.69, 2.71, 2.81, 2.85, 2.92]}, "next_atom_beyond_those_A": 3.18, "Voronoi_volume_A3": 16.4, "from_the_nearest_Si_site_A": 0.23, "Bader_charge_e": 0.18}, "emptiest_Si_site_before_it_was_emptied": {"height_A": 2.48, "neighbours_A": {"Ni": [2.33, 2.41, 2.42, 2.43, 2.46], "Si": [2.62, 2.67, 2.73, 2.78, 2.83]}, "next_atom_beyond_those_A": 3.51, "Voronoi_volume_A3": 14.2}, "nearest_atom_to_that_site_now_A": 2.41, "Ge_to_that_A": 4.5, "host_atoms_well_off_their_sites": 1, "over_the_lowest_form_eV": {"r²SCAN": 0.91}}, {"form": "J", "Ge": {"height_A": 1.51, "neighbours_A": {"Ni": [2.35, 2.43], "Si": [2.59, 2.66, 2.74, 2.87, 2.97]}, "next_atom_beyond_those_A": 3.12, "Voronoi_volume_A3": 18.7, "from_the_nearest_Si_site_A": 1.62, "Bader_charge_e": 0.2}, "emptiest_Si_site_before_it_was_emptied": {"height_A": 1.16, "neighbours_A": {"Ni": [2.29, 2.35, 2.35], "Si": [2.47, 2.52, 2.66, 2.71]}, "next_atom_beyond_those_A": 2.92, "Voronoi_volume_A3": 16.0}, "nearest_atom_to_that_site_now_A": 2.16, "Ge_to_that_A": 2.46, "over_the_lowest_form_eV": {"r²SCAN": 1.09}}, {"form": "K", "Ge": {"height_A": 1.07, "neighbours_A": {"Ni": [2.36, 2.42, 2.46, 2.46], "Si": [2.57, 2.72, 2.77, 2.86, 2.89, 2.92]}, "next_atom_beyond_those_A": 3.24, "Voronoi_volume_A3": 15.9, "from_the_nearest_Si_site_A": 0.16, "Bader_charge_e": 0.2}, "emptiest_Si_site_before_it_was_emptied": {"height_A": 2.48, "neighbours_A": {"Ni": [2.33, 2.41, 2.42, 2.43, 2.46], "Si": [2.62, 2.67, 2.73, 2.78, 2.83]}, "next_atom_beyond_those_A": 3.51, "Voronoi_volume_A3": 14.2}, "nearest_atom_to_that_site_now_A": 1.78, "Ge_to_that_A": 4.6, "host_atoms_well_off_their_sites": 2, "over_the_lowest_form_eV": {"r²SCAN": 1.33}}], "main_hops": [{"hop": 1, "between_forms": ["E", "G"], "atoms_that_move_A": [["Si", 2.21], ["Ge", 1.01]], "Ge_at_the_top": {"height_A": 0.11, "neighbours_A": {"Ni": [2.37, 2.62], "Si": [2.46, 2.53, 2.82, 2.82]}, "next_atom_beyond_those_A": 3.12, "Voronoi_volume_A3": 18.5, "Bader_charge_e": 0.12}, "top_over_its_two_ends_eV": {"r²SCAN": [0.62, 0.47]}, "top_over_the_lowest_form_eV": {"r²SCAN": 1.03}}, {"hop": 2, "between_forms": ["J", "H"], "atoms_that_move_A": [["Ge", 2.38]], "Ge_at_the_top": {"height_A": 1.01, "neighbours_A": {"Ni": [2.35, 2.61], "Si": [2.56, 2.6, 2.8, 2.87]}, "next_atom_beyond_those_A": 3.12, "Voronoi_volume_A3": 18.7, "Bader_charge_e": 0.2}, "top_over_its_two_ends_eV": {"r²SCAN": [0.21, 0.72]}, "top_over_the_lowest_form_eV": {"r²SCAN": 1.3}}, {"hop": 3, "between_forms": ["one that isn't listed", "one that isn't listed"], "atoms_that_move_A": [["Si", 2.44]], "Si_at_the_top": {"height_A": 1.68, "neighbours_A": {"Ni": [2.1, 2.12]}, "next_atom_beyond_those_A": 2.66, "Voronoi_volume_A3": 18.7, "Bader_charge_e": 0.7}, "top_over_the_lowest_form_eV": {"r²SCAN": 1.3}}, {"hop": 4, "between_forms": ["D", "F"], "atoms_that_move_A": [["Si", 2.4]], "Si_at_the_top": {"height_A": 1.93, "neighbours_A": {"Ni": [2.11, 2.14]}, "next_atom_beyond_those_A": 2.77, "Voronoi_volume_A3": 19.4, "Bader_charge_e": 0.67}, "top_over_its_two_ends_eV": {"r²SCAN": [1.04, 0.83]}, "top_over_the_lowest_form_eV": {"r²SCAN": 1.33}}, {"hop": 5, "between_forms": ["one that isn't listed", "one that isn't listed"], "atoms_that_move_A": [["Si", 3.09]], "Si_at_the_top": {"height_A": 1.55, "neighbours_A": {"Ni": [2.15, 2.16]}, "next_atom_beyond_those_A": 2.58, "Voronoi_volume_A3": 18.4, "Bader_charge_e": 0.52}, "top_over_the_lowest_form_eV": {"r²SCAN": 1.34}}, {"hop": 6, "between_forms": ["one that isn't listed", "K"], "atoms_that_move_A": [["Si", 1.73], ["Ni", 1.1]], "Si_at_the_top": {"height_A": 1.99, "neighbours_A": {"Ni": [2.18, 2.21, 2.34]}, "next_atom_beyond_those_A": 2.65, "Voronoi_volume_A3": 16.7, "Bader_charge_e": 0.53}, "top_over_the_lowest_form_eV": {"r²SCAN": 1.34}}, {"hop": 7, "between_forms": ["K", "I"], "atoms_that_move_A": [["Si", 1.25]], "Si_at_the_top": {"height_A": 2.22, "neighbours_A": {"Ni": [2.19, 2.21, 2.43, 2.72], "Si": [2.5, 2.59]}, "next_atom_beyond_those_A": 3.01, "Voronoi_volume_A3": 16.3, "Bader_charge_e": 0.54}, "top_over_its_two_ends_eV": {"r²SCAN": [0.04, 0.47]}, "top_over_the_lowest_form_eV": {"r²SCAN": 1.37}}], "lowest_route_along_[001]": {"hops_in_a_repeat": 22, "repeat_A": {"[001]": 5.39, "[1-30]": 0.0}, "highest_hop": 4, "migration_barrier_eV": {"r²SCAN": 1.33, "PBEsol": 1.21, "RPBE": 1.21}}, "lowest_route_along_[1-30]": {"hops_in_a_repeat": 18, "repeat_A": {"[001]": 0.0, "[1-30]": 8.52}, "highest_hop": 7, "migration_barrier_eV": {"r²SCAN": 1.37, "PBEsol": 1.25, "RPBE": 1.18}}}], "result": {"in the perfect crystal": {"migration_barrier_eV": {"r²SCAN": 1.44, "PBEsol": 1.3, "RPBE": 1.26}}, "along [001]": {"migration_barrier_eV": {"r²SCAN": 1.33, "PBEsol": 1.21, "RPBE": 1.21}}, "along [1-30]": {"migration_barrier_eV": {"r²SCAN": 1.37, "PBEsol": 1.25, "RPBE": 1.18}}, "easiest_top_over_the_lowest_state_in_the_perfect_crystal_eV": {"r²SCAN": 1.45, "PBEsol": 1.27, "RPBE": 1.11}, "easiest_direction_less_the_perfect_crystal_eV": {"r²SCAN": -0.11, "PBEsol": -0.09, "RPBE": -0.07}, "with_the_segregation_energy_counted": {"about": "That difference plus the segregation energy is the change in the activation energy of the flux that this defect carries, while it's dilute and in equilibrium with the perfect crystal. A strongly bound one soon fills its sites, and then gains less. Another defect may carry more."}, "log10_rates": {"about": "The common logarithm of (kT/h) exp(−E/kT), per second, with that migration barrier as E. The prefactor is assumed, and entropies and correlation are left out, so it may be off by a few powers of ten. It's for a defect that is already there.", "at_100_C": {"easiest direction": {"r²SCAN": -5.1, "PBEsol": -3.5, "RPBE": -3.0, "spread": 2.1}, "perfect crystal": {"r²SCAN": -6.6, "PBEsol": -4.7, "RPBE": -4.1, "spread": 2.5}}, "at_400_C": {"easiest direction": {"r²SCAN": 3.2, "PBEsol": 4.1, "RPBE": 4.3, "spread": 1.1}, "perfect crystal": {"r²SCAN": 2.4, "PBEsol": 3.4, "RPBE": 3.7, "spread": 1.3}}}}, "structures": {"of": "Ge in place of Si, with one Si vacancy, at the boundary, relaxed in r²SCAN", "cell_A": [[5.3861, 8.5162, 0.0], [-5.3861, 8.5162, 0.0], [0.0, 0.0, 24.5604]], "boundary_at_z_A": 12.28, "symbols": "Ni Ni Ni Ni Ni Ni Ni Ni Ni Ni Si Si Si Si Si Si Si Si Si Si Si Si Si Si Si Si Ni Ni Ni Ni Ni Ni Ni Ni Ni Ni Ni Ni Ni Ni Ni Ni Ni Ni Ni Ni Ni Ni Ni Ni Ni Ni Ni Ni Ni Ni Ni Ni Ni Ni Ni Ni Ni Ni Ni Ni Ni Ni Ni Ni Ni Ni Si Si Si Si Si Si Si Si Si Si Si Si Si Si Si Si Si Si Si Si Si Si Si Si Si Si Si Si Si Si Si Si Si Si Si Si Si Si Si Si Si Si Si Si Si Si Si Si Si Si Si Si Si Si Si Si Si Si Si Si Si Si Si Si Si Si Si Si Si Si Si Si Si Si Si Si Si Si Si Si Si Si Si Si Si Si Si Si Si Si Si Si Si Si Ge", "lowest_form_A": [[2.83, 5.17, 0.98], [0.07, 2.16, 1.95], [5.24, 6.17, 22.59], [2.83, 0.36, 23.68], [1.24, 7.05, 24.38], [2.83, 13.69, 0.98], [0.07, 10.68, 1.95], [5.24, 14.68, 22.59], [2.83, 8.87, 23.68], [1.24, 15.56, 24.38], [1.49, 0.48, 1.1], [3.96, 0.62, 1.16], [1.39, 1.93, 22.72], [4.0, 2.03, 22.74], [3.91, 4.52, 23.6], [1.41, 4.79, 23.68], [4.14, 7.03, 24.36], [0.13, 2.95, 24.47], [1.49, 9.0, 1.1], [3.96, 9.14, 1.16], [1.39, 10.44, 22.72], [4.0, 10.54, 22.74], [3.91, 13.04, 23.6], [1.41, 13.3, 23.68], [4.14, 15.54, 24.36], [0.13, 11.46, 24.47], [2.79, 8.32, 3.03], [0.1, 5.72, 3.65], [2.79, 3.21, 4.51], [0.12, 0.63, 5.43], [2.78, 6.57, 6.28], [0.11, 4.03, 7.0], [2.84, 1.44, 7.94], [0.06, 7.39, 8.78], [2.81, 4.83, 9.57], [0.18, 2.38, 10.29], [2.72, 8.25, 11.22], [4.32, 1.38, 12.17], [2.56, 3.29, 13.26], [5.32, 6.29, 14.24], [2.58, 0.19, 15.31], [5.28, 2.79, 15.94], [2.61, 5.3, 16.78], [5.28, 7.87, 17.73], [2.63, 1.95, 18.55], [5.28, 4.48, 19.3], [2.57, 7.08, 20.2], [5.34, 1.12, 21.06], [2.6, 3.7, 21.84], [2.79, 16.83, 3.02], [0.09, 14.24, 3.65], [2.79, 11.74, 4.49], [0.11, 9.14, 5.43], [2.8, 15.08, 6.26], [0.1, 12.55, 7.0], [2.82, 9.98, 7.88], [0.11, 15.92, 8.75], [2.8, 13.34, 9.57], [0.18, 10.88, 10.32], [2.59, 16.68, 11.43], [4.16, 10.1, 12.1], [2.6, 11.9, 13.28], [5.19, 14.72, 14.35], [2.6, 8.75, 15.32], [5.31, 11.28, 15.98], [2.56, 13.8, 16.82], [5.27, 16.41, 17.72], [2.62, 10.47, 18.55], [5.3, 13.01, 19.28], [2.58, 15.59, 20.21], [5.34, 9.64, 21.05], [2.61, 12.22, 21.84], [1.45, 6.65, 2.03], [4.09, 6.66, 2.14], [4.1, 4.0, 2.63], [1.48, 4.0, 2.64], [1.43, 1.51, 3.68], [4.15, 1.51, 3.72], [1.42, 7.42, 4.59], [4.16, 7.44, 4.63], [1.46, 4.89, 5.33], [4.13, 4.89, 5.33], [4.14, 2.33, 6.22], [1.48, 2.32, 6.22], [4.15, 8.28, 7.11], [1.44, 8.28, 7.12], [4.15, 5.7, 7.93], [1.43, 5.7, 7.94], [1.49, 3.18, 8.69], [4.17, 3.18, 8.73], [1.46, 0.59, 9.61], [4.12, 0.6, 9.83], [4.06, 6.6, 10.42], [1.46, 6.55, 10.5], [1.5, 4.01, 11.32], [4.02, 3.69, 11.44], [1.21, 1.48, 12.09], [5.3, 5.55, 12.18], [3.95, 1.83, 14.33], [1.26, 1.83, 14.42], [1.27, 4.51, 14.91], [3.9, 4.49, 14.92], [3.94, 7.02, 15.96], [1.23, 7.03, 15.91], [3.97, 1.08, 16.86], [1.24, 1.06, 16.92], [3.94, 3.64, 17.6], [1.27, 3.64, 17.61], [1.27, 6.2, 18.45], [3.92, 6.18, 18.49], [1.26, 0.24, 19.39], [3.96, 0.24, 19.4], [1.26, 2.83, 20.19], [3.97, 2.81, 20.21], [3.93, 5.36, 20.97], [1.24, 5.35, 20.99], [3.96, 7.94, 21.87], [1.31, 7.91, 22.08], [1.44, 15.17, 2.03], [4.1, 15.18, 2.14], [4.1, 12.52, 2.62], [1.47, 12.52, 2.63], [1.42, 10.02, 3.68], [4.15, 10.02, 3.72], [1.42, 15.94, 4.58], [4.16, 15.96, 4.62], [1.45, 13.4, 5.32], [4.14, 13.4, 5.32], [4.14, 10.86, 6.18], [1.47, 10.85, 6.19], [4.15, 16.79, 7.11], [1.47, 16.8, 7.1], [4.14, 14.21, 7.92], [1.44, 14.22, 7.91], [1.47, 11.68, 8.69], [4.16, 11.69, 8.71], [1.44, 9.11, 9.56], [4.15, 9.17, 9.72], [4.03, 15.1, 10.47], [1.42, 15.02, 10.46], [1.52, 12.48, 11.33], [4.06, 12.34, 11.42], [1.42, 9.98, 12.05], [5.37, 14.2, 12.24], [3.94, 16.46, 13.41], [1.42, 16.39, 13.45], [3.96, 10.39, 14.32], [1.27, 10.34, 14.37], [1.28, 12.99, 14.92], [3.88, 12.96, 15.0], [3.93, 15.51, 16.0], [1.22, 15.5, 16.0], [3.97, 9.59, 16.88], [1.23, 9.58, 16.89], [3.94, 12.15, 17.61], [1.24, 12.12, 17.62], [1.25, 14.7, 18.51], [3.92, 14.7, 18.49], [1.25, 8.76, 19.38], [3.96, 8.76, 19.39], [1.26, 11.34, 20.2], [3.98, 11.34, 20.19], [3.94, 13.88, 20.97], [1.24, 13.86, 21.0], [3.97, 16.46, 21.88], [1.31, 16.42, 22.09], [3.71, 7.97, 13.33]], "top_of_the_easiest_route_A": [[2.83, 5.17, 0.98], [0.07, 2.16, 1.95], [5.24, 6.17, 22.59], [2.83, 0.36, 23.68], [1.24, 7.05, 24.38], [2.83, 13.69, 0.98], [0.07, 10.68, 1.95], [5.24, 14.68, 22.59], [2.83, 8.87, 23.68], [1.24, 15.56, 24.38], [1.49, 0.48, 1.1], [3.96, 0.62, 1.16], [1.39, 1.93, 22.72], [4.0, 2.03, 22.74], [3.91, 4.52, 23.6], [1.41, 4.79, 23.68], [4.14, 7.03, 24.36], [0.13, 2.95, 24.47], [1.49, 9.0, 1.1], [3.96, 9.14, 1.16], [1.39, 10.44, 22.72], [4.0, 10.54, 22.74], [3.91, 13.04, 23.6], [1.41, 13.3, 23.68], [4.14, 15.54, 24.36], [0.13, 11.46, 24.47], [2.79, 8.3, 3.02], [0.1, 5.7, 3.65], [2.79, 3.19, 4.49], [0.13, 0.59, 5.44], [2.8, 6.54, 6.24], [0.14, 3.98, 6.98], [2.83, 1.41, 7.93], [0.12, 7.41, 8.74], [2.84, 4.72, 9.49], [0.17, 2.28, 10.39], [2.74, 8.42, 11.54], [4.13, 1.5, 12.08], [2.6, 3.38, 13.32], [5.31, 6.28, 14.28], [2.52, 0.23, 15.22], [5.26, 2.76, 16.0], [2.59, 5.35, 16.77], [5.27, 7.93, 17.7], [2.59, 1.97, 18.53], [5.28, 4.52, 19.28], [2.56, 7.1, 20.2], [5.33, 1.14, 21.04], [2.61, 3.7, 21.84], [2.8, 16.81, 3.02], [0.11, 14.22, 3.64], [2.81, 11.71, 4.49], [0.13, 9.11, 5.42], [2.82, 15.05, 6.26], [0.12, 12.5, 6.93], [2.85, 9.94, 7.91], [0.09, 15.88, 8.74], [2.8, 13.35, 9.43], [0.22, 10.83, 10.27], [2.68, 16.66, 11.36], [5.02, 9.65, 12.6], [2.36, 12.07, 13.46], [5.29, 14.88, 14.19], [2.6, 8.76, 15.28], [5.25, 11.37, 15.94], [2.59, 13.87, 16.84], [5.24, 16.42, 17.69], [2.61, 10.49, 18.55], [5.3, 13.03, 19.29], [2.57, 15.62, 20.22], [5.34, 9.65, 21.06], [2.61, 12.22, 21.84], [1.44, 6.64, 2.03], [4.11, 6.65, 2.14], [4.11, 3.99, 2.63], [1.48, 3.98, 2.64], [1.43, 1.48, 3.68], [4.16, 1.48, 3.71], [1.43, 7.39, 4.58], [4.17, 7.42, 4.62], [1.46, 4.86, 5.33], [4.14, 4.86, 5.31], [4.13, 2.29, 6.2], [1.5, 2.29, 6.21], [4.15, 8.23, 7.12], [1.48, 8.25, 7.11], [4.18, 5.66, 7.91], [1.46, 5.68, 7.94], [1.45, 3.12, 8.72], [4.21, 3.12, 8.68], [1.44, 0.51, 9.6], [4.17, 0.56, 9.77], [2.77, 6.67, 10.35], [1.55, 4.11, 11.28], [1.76, 1.69, 11.89], [5.87, 5.32, 12.34], [3.9, 7.9, 13.46], [1.41, 7.93, 13.43], [3.93, 1.86, 14.32], [1.13, 1.9, 14.29], [1.26, 4.54, 14.9], [3.89, 4.51, 14.95], [3.96, 7.04, 15.96], [1.22, 7.04, 15.97], [3.9, 1.08, 16.84], [1.2, 1.13, 16.85], [3.91, 3.66, 17.61], [1.25, 3.67, 17.6], [1.25, 6.22, 18.48], [3.91, 6.22, 18.49], [1.25, 0.27, 19.38], [3.94, 0.27, 19.38], [1.25, 2.84, 20.2], [3.96, 2.83, 20.18], [3.93, 5.38, 20.97], [1.25, 5.36, 21.0], [3.96, 7.95, 21.87], [1.3, 7.92, 22.08], [1.45, 15.16, 2.03], [4.1, 15.16, 2.14], [4.11, 12.5, 2.63], [1.49, 12.5, 2.63], [1.43, 10.01, 3.68], [4.17, 9.99, 3.72], [1.44, 15.91, 4.59], [4.18, 15.93, 4.62], [1.48, 13.37, 5.31], [4.16, 13.36, 5.33], [4.15, 10.82, 6.21], [1.5, 10.8, 6.19], [4.16, 16.76, 7.12], [1.47, 16.75, 7.11], [4.23, 14.19, 7.93], [1.39, 14.19, 7.89], [1.49, 11.66, 8.64], [4.2, 11.65, 8.76], [1.52, 9.04, 9.62], [4.16, 9.06, 9.77], [4.08, 15.04, 10.42], [1.46, 14.98, 10.45], [1.85, 12.27, 11.2], [4.13, 11.79, 11.91], [1.09, 9.98, 12.12], [5.2, 13.91, 12.17], [3.85, 16.55, 13.35], [1.25, 16.48, 13.32], [3.86, 10.51, 14.3], [1.24, 10.38, 14.44], [1.19, 13.06, 15.12], [3.88, 13.1, 14.97], [3.92, 15.57, 15.93], [1.23, 15.56, 15.99], [3.96, 9.65, 16.86], [1.23, 9.6, 16.92], [3.93, 12.19, 17.63], [1.25, 12.16, 17.63], [1.25, 14.76, 18.51], [3.92, 14.73, 18.52], [1.24, 8.78, 19.37], [3.95, 8.78, 19.4], [1.25, 11.36, 20.2], [3.98, 11.35, 20.2], [3.93, 13.89, 20.98], [1.24, 13.88, 21.0], [3.97, 16.47, 21.88], [1.3, 16.43, 22.09], [4.13, 3.89, 11.45]]}, "run_times": ["search for forms and paths on the learned potential PET-MAD, 3 runs (167 atoms): 49 to 12,212 s each on 16 vCPUs (AMD EPYC, AMD EPYC 9755).", "r²SCAN relaxations of forms, paths and saddles in the DFT code, 36 runs (167 atoms): 9 to 196 s each on one H100.", "force constants on the learned potential PET-MAD, from which DFT's optimiser starts, 31 runs (167 atoms): 52 to 505 s each on 8 vCPUs (AMD EPYC, AMD EPYC 9755, Intel Xeon).", "search for forms and paths on the learned potential PET-MAD, 21 runs (95 to 167 atoms): 2 to 404 s each on 8 vCPUs (AMD EPYC, AMD EPYC 9755, Intel Xeon).", "r²SCAN single point, with a search for lower electronic states, in the DFT code, 18 runs (167 atoms): 33 to 44 s each on one H100.", "PBEsol stresses of the perfect crystal, for its lattice, in the DFT code (3 atoms): 6 s on 16 vCPUs (AMD EPYC).", "PBEsol single point, with a search for lower electronic states, in the DFT code, 6 runs (167 atoms): 21 to 26 s each on one H100.", "RPBE stresses of the perfect crystal, for its lattice, in the DFT code (3 atoms): 6 s on 16 vCPUs (AMD EPYC).", "RPBE single point, with a search for lower electronic states, in the DFT code, 6 runs (167 atoms): 20 to 24 s each on one H100.", "r²SCAN single point, with a search for lower electronic states, in the DFT code (168 atoms): 42 s on one H200.", "PBEsol single point, with a search for lower electronic states, in the DFT code (168 atoms): 24 s on one H200.", "RPBE single point, with a search for lower electronic states, in the DFT code (168 atoms): 18 s on one H200.", "r²SCAN relaxations of forms, paths and saddles in the DFT code, 4 runs (95 atoms): 188 to 360 s each on 8 vCPUs (AMD EPYC 9755).", "r²SCAN single point, with a search for lower electronic states, in the DFT code, 5 runs (95 to 96 atoms): 488 to 885 s each on 8 vCPUs (AMD EPYC, AMD EPYC 9755).", "PBEsol single point, with a search for lower electronic states, in the DFT code, 3 runs (95 to 96 atoms): 212 to 272 s each on 8 vCPUs (AMD EPYC, AMD EPYC 9755).", "RPBE single point, with a search for lower electronic states, in the DFT code, 3 runs (95 to 96 atoms): 197 to 258 s each on 8 vCPUs (AMD EPYC, AMD EPYC 9755)."]}